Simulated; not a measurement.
{"formula": "HfZrGe4", "space_group": "Amm2", "property": "relaxed structure and formation energy", "method": {"name": "r²SCAN", "program": "dft", "known_error": "On alloys and other crystals with few anions or none in our tests, it missed measured formation enthalpies by 0.05 eV per atom and volumes by 1.5% on average. Its competing phases and elements may have used one too. Put on one zero, their energies agreed within 0.13 meV per atom in nine of ten, but about one magnetic run in fifty ended in another state."}, "notes": ["A learned potential took the relaxation's first steps, and DFT finished it. No distortion of lower symmetry was looked for, except any that an order of spins or orbitals brings, so the crystal may be unstable against one.", "The values with spin–orbit coupling rest on a further run, with no atom moved. All the others leave it out.", "The hull is built from a list of measured and predicted phases of these elements, in the same method. Most of those were relaxed by a learned potential and then loosely by DFT, which in a few left the potential's cell as it was.", "In our tests the cohesive energies of 22 transition metals missed by 0.4 eV per atom on average, and a compound carries its elements' errors in proportion.", "The states at the Fermi level are averaged over about 0.1 eV.", "A label such as Ge1 counts that element's sites, in the structure's order.", "The formation energy is relative to hcp Hf, ω-Zr (lower in r²SCAN than its usual form) and diamond Ge.", "Our list of phases has no other structure of this formula, so none was compared."], "values": {"formation_energy_eV_per_atom": -0.553, "energy_above_hull_meV_per_atom": 0, "cohesive_energy_eV_per_atom": 5.15, "band_gap_eV": 0.0, "states_at_fermi_level_per_eV_per_atom": 0.27, "unenhanced_sommerfeld_coefficient_mJ_per_K2_per_mol_of_atoms": 0.63, "density_g_per_cm3": 8.6, "volume_Å3_per_atom": 18.02, "magnetic_order": "none", "formation_energy_with_spin_orbit_eV_per_atom": -0.553, "band_gap_with_spin_orbit_eV": 0.0, "states_at_fermi_level_with_spin_orbit_per_eV_per_atom": 0.26, "dimensions_of_bonding": 3, "is_polar": true, "nearest_neighbours_Å": {"Ge–Ge": 2.58, "Hf–Ge": 2.76, "Zr–Ge": 2.78}, "neighbours": {"Hf": "10 Ge at 2.76 to 3.11 Å and 2 Zr at 3.73 Å", "Zr": "10 Ge (4 at 2.78, 4 at 2.89 and 2 at 3.15 Å) and 2 Hf at 3.73 Å", "Ge1": "4 Ge at 2.67 Å, 2 Hf at 2.88 Å and 2 Zr at 2.89 Å", "Ge2": "2 Ge at 2.58 Å, 4 Zr at 2.78 Å and 2 Hf at 3.11 Å", "Ge3": "2 Ge at 2.58 Å, 4 Hf at 2.76 Å and 2 Zr at 3.15 Å", "Ge4": "4 Ge at 2.67 Å, 2 Hf at 2.87 Å and 2 Zr at 2.89 Å"}, "shortest_distances_of_other_pairs_Å": {"Hf–Hf": 3.76, "Zr–Zr": 3.76}, "lowest_mixture_of_other_formulas": [{"formula": "HfGe2", "space_group": "Cmcm", "share_of_atoms": 0.5, "formation_energy_eV_per_atom": -0.479, "structure_is_from": "the Materials Project"}, {"formula": "ZrGe2", "space_group": "Cmcm", "share_of_atoms": 0.5, "formation_energy_eV_per_atom": -0.625, "structure_is_from": "the Materials Project"}], "energy_above_that_mixture_meV_per_atom": -1}, "structure": {"cell": {"a": 3.758, "b": 3.8, "c": 15.142}, "sites": [["Hf", "2a", 0, 0, 0], ["Zr", "2b", 0.5, 0, 0.2127], ["Ge", "2a", 0, 0, 0.3573], ["Ge", "2a", 0, 0, 0.6629], ["Ge", "2b", 0.5, 0, 0.5465], ["Ge", "2b", 0.5, 0, 0.8569]], "relaxed_in": "r²SCAN", "before_relaxation": {"source": "a calculated one, made by putting other elements into a structure from the Materials Project or the Crystallography Open Database and relaxing it with the learned potential PET-OMat", "space_group": "Amm2", "cell": {"a": 3.793, "b": 3.852, "c": 15.001}, "sites": [["Hf", "2a", 0, 0, 0], ["Zr", "2b", 0.5, 0, 0.2104], ["Ge", "2a", 0, 0, 0.3556], ["Ge", "2a", 0, 0, 0.6645], ["Ge", "2b", 0.5, 0, 0.5435], ["Ge", "2b", 0.5, 0, 0.8559]]}}, "notes_on_the_results": {"notes": ["The relaxed crystal is itself among the listed phases, one from OQMD.", "No lower state came from starting with parallel or opposed spins.", "Its electrons could fill whole bands, but these overlap the next by at least 0.98 eV."]}, "run_times": {"relaxation_and_ground_state": ["r²SCAN single point, 11 runs: from 9 s (6 atoms, 72 k-points, spin-polarised) to 46 s (12 atoms, 160 k-points, spin-polarised, light settings) on 4 vCPUs (AMD EPYC), summing to 3.9 min.", "r²SCAN single point, 2 runs (12 atoms, spin-polarised, light settings): 23 s (168 k-points) and 27 s (192 k-points) on 16 vCPUs (AMD EPYC).", "r²SCAN relaxation (6 atoms, 384 k-points, 4 steps): 30 s on 4 vCPUs (AMD EPYC).", "r²SCAN relaxation (6 atoms, 800 k-points, 4 steps): 21 s on 16 vCPUs (AMD EPYC).", "r²SCAN single point with band energies, 2 runs (6 atoms, 448 k-points): 15 s (bands at 302 k-points) and 30 s (bands at 1,073 k-points) on 16 vCPUs (AMD EPYC).", "r²SCAN single point with band energies, 2 runs (6 atoms, 448 k-points): 15 s (bands at 24 k-points) and 17 s (bands at 26 k-points) on 4 vCPUs (AMD EPYC).", "r²SCAN single point with density of states (6 atoms, 160 k-points, 1,280-point k-mesh for the density of states): 26 s on 4 vCPUs (AMD EPYC).", "r²SCAN+SOC single point with density of states (6 atoms, 160 k-points, 1,280-point k-mesh for the density of states): 30 s on 16 vCPUs (Intel Xeon).", "Together these used 60 vCPU-minutes."]}}